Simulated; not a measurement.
{"formula": "Ba2PtPuO6", "space_group": "C2/m", "property": "relaxed structure and formation energy", "method": {"name": "r²SCAN+U (U = 1 eV on Pu)", "program": "dft", "known_error": "On 18 oxides and halides of Np and Pu in our tests, each left out of the fit of its elements' energies, it missed measured formation enthalpies by 0.04 eV per atom on average, but, partly against estimated enthalpies, it put some halides 0.05 to 0.27 too low."}, "notes": ["A learned potential took the relaxation's first steps, and DFT finished it. No distortion of lower symmetry was looked for, except any that an order of spins or orbitals brings, so the crystal may be unstable against one.", "The values with spin–orbit coupling rest on a further run, with no atom moved and the spins started along c. All the others leave it out.", "The hull is built from a list of measured and predicted phases of these elements, in the same method. Most of those were relaxed by a learned potential and then loosely by DFT, which in a few left the potential's cell as it was.", "The energies of the metals with a U, and of O₂, F₂ and Cl₂, each have a shift that is fitted to measured formation enthalpies.", "The density takes Pu's mass number as 244.", "A label such as O1 counts that element's sites, in the structure's order.", "The formation energy is relative to bcc Ba, fcc Pt, Pu's fitted energy and O₂'s fitted energy.", "The moments on plutonium are the spins alone, without the orbital moment, which opposes the spin and is usually as large or larger. The real moments on plutonium, and their order, may be quite different, or they may vanish.", "Plutonium has no stable isotope, so this crystal is radioactive.", "The formation energy isn't corrected for spin–orbit coupling.", "The magnetic orders were compared without spin–orbit coupling, which is strong on Pt, and can change which is lowest.", "r²SCAN+U can choose the wrong magnetic order, or give one to a crystal that really has none."], "caution": "Some of these results are doubtful; see the notes after them.", "values": {"formation_energy_eV_per_atom": -2.553, "energy_above_hull_meV_per_atom": 72, "band_gap_eV": 0.0, "states_at_fermi_level_per_eV_per_atom": 0.08, "unenhanced_sommerfeld_coefficient_mJ_per_K2_per_mol_of_atoms": 0.2, "density_g_per_cm3": 8.12, "volume_Å3_per_atom": 16.57, "magnetic_order": "ferrimagnetic", "kind_of_order_is_decided_in_this_method": false, "net_moment_μB_per_formula_unit": 2.0, "band_gap_with_spin_orbit_eV": 0.0, "states_at_fermi_level_with_spin_orbit_per_eV_per_atom": 0.11, "dimensions_of_bonding": 3, "is_polar": false, "nearest_neighbours_Å": {"Pu–O": 1.95, "Pt–O": 1.97, "Ba–O": 2.67}, "neighbours": {"Ba": "8 O at 2.67 to 3.07 Å [2 more O at 3.69 Å]", "Pt": "4 O at 1.97 Å [PtO₄ square]", "Pu": "6 O (2 at 1.95 and 4 at 2.24 Å, the nearest two 180° apart) [PuO₆ octahedron, uneven bonds, angles 84 to 96°]", "O1": "1 Pu at 1.95 Å and 4 Ba (1 at 2.67, 2 at 3.01 and 1 at 3.07 Å)", "O2": "1 Pt at 1.97 Å, 1 Pu at 2.24 Å and 2 Ba at 2.70 and 2.78 Å"}, "shortest_distances_of_other_pairs_Å": {"Ba–Pt": 3.58, "Ba–Pu": 3.67, "Ba–Ba": 3.81, "Pt–Pu": 3.97}, "lowest_mixture_of_other_formulas": [{"formula": "Ba4Pt3O9", "space_group": "P1", "share_of_atoms": 0.533, "formation_energy_eV_per_atom": -2.013, "structure_is_from": "the Materials Project"}, {"formula": "Ba2PuO5", "space_group": "C2/c", "share_of_atoms": 0.267, "formation_energy_eV_per_atom": -3.037, "structure_is_from": "Alexandria"}, {"formula": "PuO2", "space_group": "Fm-3m", "share_of_atoms": 0.2, "formation_energy_eV_per_atom": -3.613, "structure_is_from": "the Materials Project"}], "energy_above_that_mixture_meV_per_atom": 53}, "structure": {"cell": {"a": 11.457, "b": 5.834, "c": 5.395, "beta": 113.22}, "sites": [["Ba", "4i", 0.2315, 0, 0.709], ["Pt", "2a", 0, 0, 0], ["Pu", "2d", 0, 0.5, 0.5], ["O", "4i", 0.3233, 0, 0.2466], ["O", "8j", 0.0662, 0.2344, 0.2852]], "relaxed_in": "r²SCAN+U (U = 1 eV on Pu)", "before_relaxation": {"source": "a calculated one from the Alexandria database", "space_group": "C2/m", "cell": {"a": 11.52, "b": 5.793, "c": 5.472, "beta": 112.91}, "sites": [["Ba", "4i", 0.2339, 0, 0.7147], ["Pt", "2a", 0, 0, 0], ["Pu", "2d", 0, 0.5, 0.5], ["O", "4i", 0.324, 0, 0.2447], ["O", "8j", 0.0625, 0.2393, 0.2924]]}}, "notes_on_the_results": {"notes": ["The states at the Fermi level are averaged over about 0.1 eV. Its bands overlap so little that this average may be what gives it most of them, so they and the Sommerfeld coefficient are only rough.", "Through its 8 O, Ba shares faces with 2 Ba and 1 Pu, edges with 2 Ba, 1 Pt and 2 Pu, and corners with 4 Ba, 2 Pt and 1 Pu. Through its 4 O, Pt shares edges with 2 Ba, and corners with 4 Ba and 4 Pu. Through its 6 O, Pu shares faces with 2 Ba, edges with 4 Ba, and corners with 2 Ba and 4 Pt.", "The crystal lies 72 meV per atom above another structure of this formula, one built by analogy with a form of Ba₂CePtO₆, in space group Fm-3m. That structure has a formation energy of −2.626 eV per atom and 14.9 Å³ per atom, and is listed with 10 atoms in its primitive cell. On its own mesh of k-points, that structure's gap is 1.4 eV in r²SCAN+U (a full calculation may find another magnetic order, and a gap that differs by about 1 eV).", "The magnetic order is undecided, since the lowest states are too close to rank with confidence.", "Occupations of the f shells' natural orbitals, out of 1 for each spin, with U = 1 eV on Pu: Pu, majority 0.99, 0.98, 0.91, 0.57, 0.24 × 2, 0.14 and minority 0.31, 0.17, 0.16, 0.10, 0.07, 0.04, 0.00. These 5f orbitals are found without spin–orbit coupling, which would mix them, so the real states are combinations of them.", "The electrons with a U may settle in several states, and this is the lowest that a search found in this cell.", "It has no gap, as the valence and conduction bands overlap, by at least 0.08 eV.", "With spin–orbit coupling it has no gap, as the valence and conduction bands, of both spins together, overlap by at least 0.09 eV. Without it there is none, as they overlap by at least 0.08 eV. The two overlaps come from different k-points, so a change in them needn't all be the coupling's.", "The crystal comes out as a metal with its U, which suits insulators: a U favours moments, and an order of charges or orbitals that would open a gap can be missed."]}, "run_times": {"relaxation_and_ground_state": ["The learned potential PET-OMat, first guess at the structure, which DFT may not use (10 atoms): 8 s on 4 vCPUs (AMD EPYC).", "r²SCAN+U single point, 9 runs (10 atoms): from 34 s (162 k-points, light settings) to 2.9 min (162 k-points, spin-polarised, light settings) on 4 vCPUs (Intel Xeon), summing to 11 min.", "r²SCAN+U single point, 15 runs (spin-polarised): from 24 s (10 atoms, 60 k-points) to 6.5 min (20 atoms, 126 k-points) on 16 vCPUs, summing to 30 min.", "r²SCAN+U search for the lowest filling of the orbitals, 2 runs (10 atoms, 16 k-points, spin-polarised, light settings): 26 to 27 s each on 4 vCPUs (Intel Xeon).", "r²SCAN+U relaxation, 5 runs: from 85 s (10 atoms, 216 k-points, spin-polarised, 2 steps) to 6.2 min (20 atoms, 64 k-points, spin-polarised, 10 steps) on 16 vCPUs (Intel Xeon), summing to 17 min.", "r²SCAN+U single point with band energies, 3 runs (10 atoms, 576 k-points, spin-polarised): from 90 s (bands at 22 k-points) to 2.6 min (bands at 353 k-points) on 16 vCPUs (Intel Xeon), summing to 5.6 min.", "r²SCAN+U single point with density of states (10 atoms, 135 k-points, 1,080-point k-mesh for the density of states, spin-polarised): 41 s on 16 vCPUs (Intel Xeon).", "r²SCAN+U+SOC single point with density of states (10 atoms, 135 k-points, 1,080-point k-mesh for the density of states): 4.6 min on 16 vCPUs (Intel Xeon).", "r²SCAN+U+SOC single point with band energies (10 atoms, 135 k-points, bands at 17 k-points): 2.0 min on 16 vCPUs (Intel Xeon).", "Together these used 17 vCPU-hours."]}}